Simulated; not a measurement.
{"formula": "K2NdP2S7", "space_group": "P2_1/c", "property": "band gap under pressure", "method": {"name": "r²SCAN+rVV10, from cells of slightly less and more volume with the shape and atoms relaxed, at 0 K", "program": "our DFT code", "known_error": "In our tests of r²SCAN on nine mostly stiff crystals without moments, the gap's dE/d ln V was on average 1.0 eV from the measured one and its dE/dP 7 meV per GPa, though a soft crystal's error per GPa can be many times that; none of those tests used our PAW files with 4f in the core."}, "notes": ["With 4f held in the core, the band edges are those of the other electrons, and the real crystal may have a 4f level between them.", "The remaining notes are on the crystal's structure and ground state.", "Nd is calculated as trivalent, with its 4f electrons held in the core, so their moment and levels are left out. Its PAW file is pslibrary's, regenerated with an added f projector that was set by agreement with VASP.", "The gap in r²SCAN+rVV10 is usually too narrow, but the 4f levels that are left out, above all Pr's and Tb's, can really lie inside a wide gap, and make the real one narrower still."], "caution": "The crystal's structure or ground state is in some doubt; see the notes after the results.", "values": {"gap_slope_with_pressure_meV_per_GPa": -43.2, "gap_slope_with_log_volume_eV": 1.03, "least_direct_gap_slope_with_log_volume_eV": 1.0, "hydrostatic_bulk_modulus_GPa": 23.8}, "structure": {"cell": {"a": 8.94, "b": 6.816, "c": 20.722, "beta": 107.63}, "sites": [["K", "4e", 0.1599, 0.0277, 0.3092], ["K", "4e", 0.2497, 0.5068, 0.4918], ["Nd", "4e", 0.339, 0.0295, 0.6506], ["P", "4e", 0.0411, 0.0081, 0.455], ["P", "4e", 0.4283, 0.5137, 0.3315], ["S", "4e", 0.041, 0.2396, 0.5991], ["S", "4e", 0.0688, 0.7439, 0.0986], ["S", "4e", 0.2111, 0.0112, 0.7622], ["S", "4e", 0.2745, 0.0302, 0.4936], ["S", "4e", 0.4131, 0.072, 0.2204], ["S", "4e", 0.4345, 0.7446, 0.394], ["S", "4e", 0.4803, 0.2273, 0.8918]], "relaxed_in": "r²SCAN+rVV10", "starting_structure": "a measured one from the Crystallography Open Database"}, "ground_state": {"method": "r²SCAN+rVV10", "program": "our DFT code", "energy_above_hull_meV_per_atom": 0, "band_gap_eV": 2.59, "magnetic_order_without_4f_moments": "none"}, "notes_on_the_results": {"notes": ["With 2% less and more volume (steps of 0.02 in ln V), and the shape and atoms relaxed, the pressure changes by +0.51 and −0.44 GPa, which is a bulk modulus of 23.8 GPa. Each 1% of volume changes a by 0.43%, b by 0.30% and c by 0.39%, and the angles too.", "The r²SCAN+rVV10 gap changes by −21 meV when squeezed and by +20 meV when stretched, so dE/d ln V is 1.03 eV and dE/dP is −43.2 meV per GPa.", "The least direct gap changes by −20 meV when squeezed and by +20 meV when stretched, so its dE/d ln V is 1.00 eV and its dE/dP is −42.2 meV per GPa.", "The remaining notes are on the crystal's structure and ground state.", "Learned potentials relaxed some other structures of this formula and put them higher, and DFT didn't calculate them, so one may still be lower."]}, "run_times": {"this_property": ["Our DFT code, r²SCAN+rVV10 relaxation in a fixed cell, 9 runs (48 atoms, 40 k-points): from 74 s (3 steps) to 2.7 min (6 steps) on 16 vCPUs (Intel Xeon), summing to 16 min.", "Our DFT code, r²SCAN+rVV10 single point with band energies, 3 runs (48 atoms, 8 k-points): from 32 s to 52 s (both of those: bands at 33 k-points) on 16 vCPUs (Intel Xeon), summing to 2.0 min.", "Together these used 4.9 vCPU-hours."]}}